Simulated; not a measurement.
{"series": "The ions of HfCl2(OH)ₙ, in the gas", "what_changes": "the number of OH ligands, n", "about": "These values are gathered from the members' own records, and the series may have further members that aren't given here. A pair of members is compared in the methods that have both. The methods disagree on it if two put it in opposite orders, each by more than any stated margin, and it's otherwise too close to tell if one is within that margin. Signs are counted likewise. A percentage is null where the mean size is within the margin. Agreement between methods doesn't show that they're right.", "quantities": [{"quantity": "the vertical ionisation energy, in eV", "methods_and_checks": ["Single points in PySCF, in a triple-zeta basis with diffuse functions (quadruple zeta for CCSD(T)), on ωB97X-D3(BJ) structures, with a shared spin–orbit shift and, unless the value is vertical, zero-point energy. A member may never have been made. The check that follows covers only the members that are marked as within it. On 24 measured vertical ionisation energies of transition metals' compounds (d⁰ and d¹⁰ halides and oxides, metallocenes and two carbonyls), ωB97M-V is off by a mean of 0.22 eV (2.3%), which passes the limit of 5% that was set beforehand, as do its trends."], "members": [{"member": "HfCl2", "note": "In the reference determinant of CCSD(T), HfCl2 is a mixture of spins (⟨S²⟩ is 0.51, against 0.00 for a pure singlet), which makes CCSD(T) and B2GP-PLYP-D3(BJ) less sure.", "ωB97M-V": 8.28, "PBE0-D3(BJ)": 8.09, "r²SCAN-D4": 8.15, "B2GP-PLYP-D3(BJ)": 8.03, "CCSD(T)": 8.15}, {"member": "HfCl2(OH)", "ωB97M-V": 7.58, "PBE0-D3(BJ)": 7.64, "r²SCAN-D4": 7.69, "B2GP-PLYP-D3(BJ)": 7.58, "CCSD(T)": 7.58}, {"member": "HfCl2(OH)2", "ωB97M-V": 11.37, "PBE0-D3(BJ)": 10.94, "r²SCAN-D4": 10.64, "B2GP-PLYP-D3(BJ)": 11.26, "CCSD(T)": 11.45}], "agreement": {"margin": 0.05, "all methods": {"on_each_member's_sign": {"agree": 3, "disagree": 0}, "on_each_pair's_order": {"agree": 3, "disagree": 0}}, "PBE0-D3(BJ) against ωB97M-V": {"on_each_member's_sign": {"agree": 3, "disagree": 0}, "on_each_pair's_order": {"agree": 3, "disagree": 0}, "mean_difference": -0.187, "mean_absolute_difference_as_percent_of_the_mean_size": 2.5, "mean_absolute_difference_in_changes_between_members_as_percent_of_their_mean_size": 12.9}, "r²SCAN-D4 against ωB97M-V": {"on_each_member's_sign": {"agree": 3, "disagree": 0}, "on_each_pair's_order": {"agree": 3, "disagree": 0}, "mean_difference": -0.25, "mean_absolute_difference_as_percent_of_the_mean_size": 3.6, "mean_absolute_difference_in_changes_between_members_as_percent_of_their_mean_size": 22.2}, "B2GP-PLYP-D3(BJ) against ωB97M-V": {"on_each_member's_sign": {"agree": 3, "disagree": 0}, "on_each_pair's_order": {"agree": 3, "disagree": 0}, "mean_difference": -0.12, "mean_absolute_difference_as_percent_of_the_mean_size": 1.3, "mean_absolute_difference_in_changes_between_members_as_percent_of_their_mean_size": 6.6}, "CCSD(T) against ωB97M-V": {"on_each_member's_sign": {"agree": 3, "disagree": 0}, "on_each_pair's_order": {"agree": 3, "disagree": 0}, "mean_difference": -0.0167, "mean_absolute_difference_as_percent_of_the_mean_size": 0.8, "mean_absolute_difference_in_changes_between_members_as_percent_of_their_mean_size": 5.5}}}, {"quantity": "the adiabatic ionisation energy, in eV", "methods_and_checks": ["Single points in PySCF, in a triple-zeta basis with diffuse functions (quadruple zeta for CCSD(T)), on ωB97X-D3(BJ) structures, with a shared spin–orbit shift and, unless the value is vertical, zero-point energy. A member may never have been made. Each ion has the lowest form that any start reached. Other isomers weren't searched for, and may lie lower. The check that follows covers only the members that are marked as within it. On 23 measured adiabatic ionisation energies of transition metals' compounds (small oxides, carbonyls, Cp compounds and three monofluorides), ωB97M-V is off by a mean of 0.22 eV (2.9%), which passes the limit of 5% that was set beforehand, as do its trends."], "members": [{"member": "HfCl2", "note": "In the reference determinant of CCSD(T), HfCl2 is a mixture of spins (⟨S²⟩ is 0.51, against 0.00 for a pure singlet), which makes CCSD(T) and B2GP-PLYP-D3(BJ) less sure.", "ωB97M-V": 7.66, "PBE0-D3(BJ)": 7.4, "r²SCAN-D4": 7.34, "B2GP-PLYP-D3(BJ)": 7.46, "CCSD(T)": 7.61}, {"member": "HfCl2(OH)", "ωB97M-V": 7.33, "PBE0-D3(BJ)": 7.33, "r²SCAN-D4": 7.36, "B2GP-PLYP-D3(BJ)": 7.34, "CCSD(T)": 7.37}, {"member": "HfCl2(OH)2", "ωB97M-V": 10.68, "PBE0-D3(BJ)": 10.5, "r²SCAN-D4": 10.48, "B2GP-PLYP-D3(BJ)": 10.68, "CCSD(T)": 10.8}], "agreement": {"margin": 0.05, "all methods": {"on_each_member's_sign": {"agree": 3, "disagree": 0}, "on_each_pair's_order": {"agree": 2, "disagree": 0, "too_close_to_tell": 1}}, "PBE0-D3(BJ) against ωB97M-V": {"on_each_member's_sign": {"agree": 3, "disagree": 0}, "on_each_pair's_order": {"agree": 3, "disagree": 0}, "mean_difference": -0.147, "mean_absolute_difference_as_percent_of_the_mean_size": 1.7, "mean_absolute_difference_in_changes_between_members_as_percent_of_their_mean_size": 7.8}, "r²SCAN-D4 against ωB97M-V": {"on_each_member's_sign": {"agree": 3, "disagree": 0}, "on_each_pair's_order": {"agree": 2, "disagree": 0, "too_close_to_tell": 1}, "mean_difference": -0.163, "mean_absolute_difference_as_percent_of_the_mean_size": 2.1, "mean_absolute_difference_in_changes_between_members_as_percent_of_their_mean_size": 10.4}, "B2GP-PLYP-D3(BJ) against ωB97M-V": {"on_each_member's_sign": {"agree": 3, "disagree": 0}, "on_each_pair's_order": {"agree": 3, "disagree": 0}, "mean_difference": -0.0633, "mean_absolute_difference_as_percent_of_the_mean_size": 0.8, "mean_absolute_difference_in_changes_between_members_as_percent_of_their_mean_size": 6.3}, "CCSD(T) against ωB97M-V": {"on_each_member's_sign": {"agree": 3, "disagree": 0}, "on_each_pair's_order": {"agree": 3, "disagree": 0}, "mean_difference": 0.0367, "mean_absolute_difference_as_percent_of_the_mean_size": 0.8, "mean_absolute_difference_in_changes_between_members_as_percent_of_their_mean_size": 5.1}}}, {"quantity": "the adiabatic electron affinity, in eV", "methods_and_checks": ["Single points in PySCF, in a triple-zeta basis with diffuse functions (quadruple zeta for CCSD(T)), on ωB97X-D3(BJ) structures, with a shared spin–orbit shift and, unless the value is vertical, zero-point energy. A member may never have been made. Each ion has the lowest form that any start reached. Other isomers weren't searched for, and may lie lower. The check that follows covers only the members that are marked as within it. On 36 measured adiabatic electron affinities of transition metals' compounds (mostly oxides and carbonyls, with only two halides), ωB97M-V is off by a mean of 0.20 eV (9.8%), which passes the limit of 12% that was set beforehand, as do its trends."], "members": [{"member": "HfCl2", "note": "In the reference determinant of CCSD(T), HfCl2 is a mixture of spins (⟨S²⟩ is 0.51, against 0.00 for a pure singlet), which makes CCSD(T) and B2GP-PLYP-D3(BJ) less sure.", "ωB97M-V": 1.25, "PBE0-D3(BJ)": 1.28, "r²SCAN-D4": 1.24, "B2GP-PLYP-D3(BJ)": 1.35, "CCSD(T)": 1.35}, {"member": "HfCl2(OH)", "ωB97M-V": 1.05, "PBE0-D3(BJ)": 0.96, "r²SCAN-D4": 0.88, "B2GP-PLYP-D3(BJ)": 1.06, "CCSD(T)": 1.17}, {"member": "HfCl2(OH)2", "ωB97M-V": 0.2, "PBE0-D3(BJ)": 0.22, "r²SCAN-D4": 0.26, "B2GP-PLYP-D3(BJ)": 0.16, "CCSD(T)": 0.22}], "agreement": {"margin": 0.05, "all methods": {"on_each_member's_sign": {"agree": 3, "disagree": 0}, "on_each_pair's_order": {"agree": 3, "disagree": 0}}, "PBE0-D3(BJ) against ωB97M-V": {"on_each_member's_sign": {"agree": 3, "disagree": 0}, "on_each_pair's_order": {"agree": 3, "disagree": 0}, "mean_difference": -0.0133, "mean_absolute_difference_as_percent_of_the_mean_size": 5.6, "mean_absolute_difference_in_changes_between_members_as_percent_of_their_mean_size": 11.4}, "r²SCAN-D4 against ωB97M-V": {"on_each_member's_sign": {"agree": 3, "disagree": 0}, "on_each_pair's_order": {"agree": 3, "disagree": 0}, "mean_difference": -0.04, "mean_absolute_difference_as_percent_of_the_mean_size": 9.6, "mean_absolute_difference_in_changes_between_members_as_percent_of_their_mean_size": 21.9}, "B2GP-PLYP-D3(BJ) against ωB97M-V": {"on_each_member's_sign": {"agree": 3, "disagree": 0}, "on_each_pair's_order": {"agree": 3, "disagree": 0}, "mean_difference": 0.0233, "mean_absolute_difference_as_percent_of_the_mean_size": 6.0, "mean_absolute_difference_in_changes_between_members_as_percent_of_their_mean_size": 13.3}, "CCSD(T) against ωB97M-V": {"on_each_member's_sign": {"agree": 3, "disagree": 0}, "on_each_pair's_order": {"agree": 3, "disagree": 0}, "mean_difference": 0.08, "mean_absolute_difference_as_percent_of_the_mean_size": 9.6, "mean_absolute_difference_in_changes_between_members_as_percent_of_their_mean_size": 9.5}}}, {"quantity": "the peak of the total cross section for ionisation by electrons, in Å²", "methods_and_checks": ["The binary-encounter-Bethe (BEB) model, on PySCF's Hartree–Fock orbitals with its threshold moved to DFT's ionisation energy, or on G₀W₀'s levels from ωB97X-D3(BJ). Both have core potentials beyond Ne. On 1 measured peak cross section of a transition metal's compound, BEB on Hartree–Fock's levels is off by 0.30 Å² (2.0%), but that is too few to judge."], "members": [{"member": "HfCl2", "note": "In the reference determinant of CCSD(T), HfCl2 is a mixture of spins (⟨S²⟩ is 0.51, against 0.00 for a pure singlet), which makes CCSD(T) and B2GP-PLYP-D3(BJ) less sure.", "BEB on Hartree–Fock's levels": 11.0, "BEB on G₀W₀'s levels": 12.1}, {"member": "HfCl2(OH)", "BEB on Hartree–Fock's levels": 12.0, "BEB on G₀W₀'s levels": 13.5}, {"member": "HfCl2(OH)2", "BEB on Hartree–Fock's levels": 13.0, "BEB on G₀W₀'s levels": 14.9}], "agreement": {"BEB on G₀W₀'s levels against BEB on Hartree–Fock's levels": {"on_each_member's_sign": {"agree": 3, "disagree": 0}, "on_each_pair's_order": {"agree": 3, "disagree": 0}, "mean_difference": 1.5, "mean_absolute_difference_as_percent_of_the_mean_size": 12.5, "mean_absolute_difference_in_changes_between_members_as_percent_of_their_mean_size": 40.0}}}, {"quantity": "the mean static electronic polarisability, in Å³", "methods_and_checks": ["ωB97M-V without its VV10 term, in PySCF, with all electrons in x2c-TZVPPall and diffuse functions. The polarisability is the electronic part alone, from the dipole in small static fields. The check that follows covers only the members that are marked as within it. On 16 measured polarisabilities (of hydrides, halides, three metallocenes and OsO4), ωB97M-V is off by a mean of 0.31 Å³ (3.6%), which passes the limit of 6% that was set beforehand, as do its trends."], "members": [{"member": "HfCl2", "note": "In the reference determinant of CCSD(T), HfCl2 is a mixture of spins (⟨S²⟩ is 0.51, against 0.00 for a pure singlet), which makes CCSD(T) and B2GP-PLYP-D3(BJ) less sure.", "ωB97M-V": 12.6}, {"member": "HfCl2(OH)", "ωB97M-V": 11.4}, {"member": "HfCl2(OH)2", "ωB97M-V": 11.0}]}]}